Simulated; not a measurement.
{"formula": "Sr2GeTeSe5", "space_group": "Cmc2_1", "property": "orbital make-up of the electronic states", "method": {"name": "r²SCAN+rVV10, with Löwdin's projections of the states", "program": "our DFT code", "known_error": "In our tests on 61 crystals, our DFT code and VASP agreed within 0.05 eV on a centre and 1 point on a share nine times in ten, but another choice of orbitals often changes a share by 10 to 60% of itself, and typically moves a centre by 0.1 eV, or by 0.3 for an early metal's d and 0.7 for a metal's p."}, "notes": ["Our DFT code projects the states on free atoms' orbitals, made orthogonal by Löwdin's method, and our own script averages over energy, so counts and shares are approximate.", "A shell's centre is the mean energy of the middle 80% of its filled states, over all its element's atoms, and its marks are the means around their 10% and 90% points. Its count includes its share of the bonds, so a formally empty shell has one too.", "Energies are from the Fermi level, and states are counted down to −17 eV. A shell may have gaps between its marks, so its centre is a mean and needn't be a level. Weight in a distant band can pull a mark far out, and the centre too.", "Densities of states are of both spins, and are converged to about 5%, except beside narrow peaks and in dips. Those at the Fermi level are averaged over about 0.1 eV, so beside a steep edge they take in its tail.", "The rest of the states lies in shells that aren't named, such as most elements' outer s, or in no orbital, as between the atoms. Most metals' empty p shells aren't projected on, so their neighbours' counts and shares take in part of that weight.", "The empty d shell of Sr is projected on for the shares, and not for the counts.", "The d shell of Sr is wide enough to take in part of the neighbours' states, so its weight at the Fermi level can be too high.", "These states are calculated without spin–orbit coupling, which would split Se 4p and Te 5p."], "values": {"filled_shells": {"Ge 4s": {"electrons_per_atom": 1.5, "centre_eV": -8.95, "lower_mark_eV": -14.2, "upper_mark_eV": -2.6}, "Ge 4p": {"electrons_per_atom": 2.3, "centre_eV": null, "lower_mark_eV": null, "upper_mark_eV": -1.7}, "Te 5s": {"electrons_per_atom": 1.9, "centre_eV": -11.87, "lower_mark_eV": -15.0, "upper_mark_eV": -5.2}, "Te 5p": {"electrons_per_atom": 3.5, "centre_eV": null, "lower_mark_eV": null, "upper_mark_eV": -0.9}, "Se 4p": {"electrons_per_atom": 4.8, "centre_eV": -2.96, "lower_mark_eV": -5.6, "upper_mark_eV": -1.5}}, "states_at_the_fermi_level_per_eV_per_atom": 0.11, "mean_states_per_eV_per_atom_in_ranges_from_the_fermi_level": {"−1.5 to 0 eV": 0.24, "−0.3 to 0 eV": 0.13, "0 to 0.3 eV": 0.1, "0 to 1.5 eV": 0.2}, "shares_at_the_fermi_level_percent": {"Se 4p": 41, "Te 5p": 24, "Ge 4s": 10, "Ge 4p": 10, "Sr 4d": 5, "Te 5s": 1, "the rest": 9}, "states_at_the_fermi_level_per_eV_per_atom_of_its_element": {"Sr 4d": 0.024, "Ge 4s": 0.099, "Ge 4p": 0.095, "Te 5s": 0.008, "Te 5p": 0.23, "Se 4p": 0.08}}, "structure": {"cell": {"a": 4.571, "b": 17.488, "c": 12.505}, "sites": [["Sr", "4a", 0, 0.1052, 0], ["Sr", "4a", 0, 0.1311, 0.3546], ["Ge", "4a", 0, 0.4438, 0.2688], ["Te", "4a", 0, 0.2109, 0.6422], ["Se", "4a", 0, 0.0294, 0.6889], ["Se", "4a", 0, 0.2882, 0.0349], ["Se", "4a", 0, 0.3199, 0.3524], ["Se", "4a", 0, 0.3563, 0.6774], ["Se", "4a", 0, 0.4826, 0.9309]], "relaxed_in": "r²SCAN+rVV10", "starting_structure": "a calculated one from the Alexandria database"}, "ground_state": {"method": "r²SCAN+rVV10", "program": "our DFT code", "energy_above_hull_meV_per_atom": 94, "magnetic_order": "none"}, "notes_on_the_results": {"notes": ["Part of Ge 4p lies far down, among the s bands, which pull its lower mark down to −13.3 eV, and can pull its centre too, which comes out at −5.53 eV, so neither is given as a value.", "Part of Te 5p lies far down, among the s bands, which pull its lower mark down to −9.2 eV, and can pull its centre too, which comes out at −4.33 eV, so neither is given as a value.", "Within 1.5 eV of the Fermi level the density of states, per eV and atom and averaged over about 0.1 eV, is highest (1.07) at the lower end of that range. Within 1.5 eV of the Fermi level it is lowest (0.10) at +0.20 eV."]}, "run_times": {"this_property": ["Our DFT code, r²SCAN+rVV10 single point with density of states, 2 runs (18 atoms, 192 k-points, 1,350-point k-mesh for the density of states): 6.4 to 6.7 min each on 16 vCPUs (Intel Xeon).", "Of these, the runs added for the analysis of the shells (methods run: r²SCAN+rVV10) used 1.7 vCPU-hours.", "Of these, the runs added for the analysis of the Fermi level (methods run: r²SCAN+rVV10) used 1.8 vCPU-hours.", "A calculation may also rest on runs that weren't added for it."]}}